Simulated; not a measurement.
{"formula": "Ba3HfTa4O15", "space_group": "Pc", "property": "orbital make-up of the electronic states", "method": {"name": "r²SCAN, with Löwdin's projections of the states", "program": "our DFT code", "known_error": "In our tests on 61 crystals, our DFT code and VASP agreed within 0.05 eV on a centre and 1 point on a share nine times in ten, but another choice of orbitals often changes a share by 10 to 60% of itself, and typically moves a centre by 0.1 eV, or by 0.3 for an early metal's d and 0.7 for a metal's p."}, "notes": ["Our DFT code projects the states on free atoms' orbitals, made orthogonal by Löwdin's method, and our own script averages over energy, so counts and shares are approximate.", "A shell's centre is the mean energy of the middle 80% of its filled states, over all its element's atoms, and its marks are the means around their 10% and 90% points. Its count includes its share of the bonds, so a formally empty shell has one too.", "What a shell has below the lowest energy that is counted, as in the 2s bands of N, O and F, is left out, so its count can be short.", "Energies are from the valence-band top, and states are counted down to −12 eV, or −17 for Ba 5p. A shell may have gaps between its marks, so its centre is a mean and needn't be a level. Weight in a distant band can pull a mark far out, and the centre too.", "The shares of the highest filled and the lowest empty state are means over any states that are degenerate with them. Those within 0.3 eV can differ, since a flatter band nearby can outweigh that state.", "The rest of the states lies in shells that aren't named, such as most elements' outer s, or in no orbital, as between the atoms. Most metals' empty p shells aren't projected on, so their neighbours' counts and shares take in part of that weight.", "The empty d shell of Ba is projected on for the shares, and not for the counts.", "The d shell of Ba is wide enough to take in part of the neighbours' states, so its weight in the filled states can be too high.", "These states are calculated without spin–orbit coupling, which would split Ba 5p, Hf 5d and Ta 5d.", "The remaining notes are on the crystal's structure and ground state.", "The gap in r²SCAN is typically 20 to 30% too narrow, by our tests."], "structure": {"cell": {"a": 3.995, "b": 12.711, "c": 12.732, "beta": 89.94}, "sites": [["Ba", "2a", 0, 0.0658, 0], ["Ba", "2a", -0.0047, 0.4364, 0.317], ["Ba", "2a", 0.004, 0.249, 0.6614], ["Hf", "2a", 0.5069, 0.174, 0.4455], ["Ta", "2a", 0.4778, 0.251, 0.165], ["Ta", "2a", 0.4971, 0.4623, 0.5845], ["Ta", "2a", 0.5009, 0.0375, 0.7406], ["Ta", "2a", 0.4986, 0.3225, 0.8779], ["O", "2a", 0.007, 0.1627, 0.4649], ["O", "2a", 0.0076, 0.4601, 0.5927], ["O", "2a", 0.0078, 0.3319, 0.8713], ["O", "2a", 0.007, 0.0458, 0.7462], ["O", "2a", 0.005, 0.2482, 0.1611], ["O", "2a", 0.5085, 0.3215, 0.5287], ["O", "2a", 0.507, 0.4675, 0.9477], ["O", "2a", 0.5086, 0.3976, 0.7362], ["O", "2a", 0.5061, 0.022, 0.3843], ["O", "2a", 0.5071, 0.1063, 0.6034], ["O", "2a", 0.5071, 0.1877, 0.8036], ["O", "2a", 0.5095, 0.4044, 0.1642], ["O", "2a", 0.5094, 0.095, 0.1651], ["O", "2a", 0.5098, 0.243, 0.0074], ["O", "2a", 0.508, 0.2668, 0.3162]], "relaxed_in": "r²SCAN", "starting_structure": "a calculated one from the Materials Project"}, "values": {"filled_shells": {"Ba 5p": {"electrons_per_atom": 5.9, "centre_eV": -10.73, "lower_mark_eV": -11.2, "upper_mark_eV": -9.0}, "Hf 5d": {"electrons_per_atom": 1.7, "centre_eV": -2.99, "lower_mark_eV": -4.7, "upper_mark_eV": -1.4}, "Ta 5d": {"electrons_per_atom": 2.3, "centre_eV": -3.89, "lower_mark_eV": -5.4, "upper_mark_eV": -2.2}, "O 2p": {"electrons_per_atom": 5.0, "centre_eV": -2.39, "lower_mark_eV": -4.7, "upper_mark_eV": -0.7}}, "shares_within_0.3_eV_of_the_valence_band_top_percent": {"O 2p": 97, "Ba 5d": 1, "the rest": 1}, "shares_within_0.3_eV_of_the_conduction_band_bottom_percent": {"Ta 5d": 89, "O 2p": 8, "Ba 5d": 2, "the rest": 1}, "shares_of_the_highest_filled_state_percent": {"O 2p": 98, "Hf 5d": 1, "the rest": 1}, "shares_of_the_lowest_empty_state_percent": {"Ta 5d": 90, "O 2p": 6, "Ba 5d": 2, "Hf 5d": 1, "the rest": 1}}, "ground_state": {"method": "r²SCAN", "program": "our DFT code", "energy_above_hull_meV_per_atom": 5, "magnetic_order": "none"}, "notes_on_the_results": {"notes": ["The highest energy at which Ba 5p holds most of the states is −9.97 eV, and the next band begins 0.05 eV above that."]}, "run_times": {"this_property": ["Our DFT code, r²SCAN single point with density of states, 2 runs (46 atoms, 63 k-points, 350-point k-mesh for the density of states): 7.2 to 7.6 min each on 16 vCPUs (AMD EPYC).", "Of these, the runs added for the analysis of the shells (methods run: r²SCAN) used 1.9 vCPU-hours.", "Of these, the runs added for the analysis of the band edges (methods run: r²SCAN) used 2.0 vCPU-hours.", "A calculation may also rest on runs that weren't added for it."]}}